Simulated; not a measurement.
{"formula": "YCu2ScO2Se2", "space_group": "P4mm", "property": "phonon spectrum", "method": {"name": "harmonic phonons by finite displacements in r²SCAN", "program": "Our DFT code for the forces and phonopy 4.13 for the interpolation, with our own scripts for the force constants and sums", "known_error": "In our tests of r²SCAN, 11 of 136 crystals with a measured structure had an imaginary mode, and in 7 crystals whose lowest mode was at 20i to 73i cm⁻¹, VASP's lay within 9 cm⁻¹ of it."}, "notes": ["The force constants are from frozen waves at 8 distinct wavevectors, on a superlattice that is at least 10 Å across.", "The LO–TO splitting is from Born charges and ε∞ found by perturbation theory in our DFT code with r²SCAN.", "The optical frequencies at Γ are without the shift of the longitudinal modes.", "The zone's boundary is listed only where a wave doubles the cell.", "The dispersion's lines are in the reciprocal axes of the conventional cell, and run from Γ up to the wave that doubles the primitive cell. A point with * is interpolated, which is least sure for the lowest branches, and can make a real mode imaginary. At ζ = 0 the longitudinal modes have their shift for that direction.", "A negative frequency is an imaginary one.", "The remaining notes are on the crystal's structure and ground state.", "r²SCAN puts Cu's and Ag's filled d levels too high, so such a compound's gap is typically 0.6 to 1.1 eV too narrow, and can close."], "caution": "Some of these results are doubtful; see the notes after them.", "values": {"has_imaginary_modes": true, "most_imaginary_frequency_cm-1": -14, "most_imaginary_at": "Z", "highest_frequency_cm-1": 620, "optical_frequencies_at_gamma_cm-1": [45, 45, 85, 85, 95, 107, 107, 113, 157, 157, 169, 179, 179, 188, 286, 356, 366, 366, 490, 543, 543], "highest_longitudinal_frequency_at_gamma_cm-1": 594, "frequencies_at_zone_boundary_cm-1": {"Z": [-14, -14, 44, 44, 73, 86, 86, 89, 96, 112, 112, 154, 154, 179, 179, 191, 199, 286, 355, 367, 367, 543, 543, 594], "R": [49, 62, 71, 71, 87, 99, 105, 121, 134, 137, 146, 162, 168, 175, 182, 188, 269, 304, 383, 395, 444, 483, 535, 543], "X": [49, 60, 71, 73, 88, 96, 116, 121, 134, 142, 146, 162, 169, 172, 180, 189, 269, 302, 385, 397, 444, 484, 531, 540], "M": [50, 56, 56, 83, 93, 97, 149, 149, 155, 171, 171, 177, 179, 179, 199, 219, 293, 319, 319, 350, 354, 354, 613, 620], "A": [50, 57, 57, 83, 93, 97, 155, 157, 157, 170, 170, 176, 176, 177, 199, 220, 293, 318, 318, 350, 354, 354, 613, 619]}, "dispersion_cm-1": {"(ζ, 0, 0)": {"ζ = 0": [0, 0, 0, 45, 52, 85, 89, 95, 107, 113, 140, 157, 157, 169, 179, 181, 188, 286, 356, 366, 475, 490, 543, 543], "ζ = 1/8*": [24, 27, 46, 62, 76, 86, 86, 95, 110, 111, 149, 155, 160, 170, 177, 186, 203, 277, 356, 373, 475, 487, 538, 546], "ζ = 1/4*": [40, 51, 64, 78, 82, 91, 97, 112, 118, 122, 150, 162, 167, 173, 174, 186, 241, 270, 359, 394, 446, 508, 524, 548], "ζ = 3/8*": [47, 62, 72, 76, 83, 92, 113, 115, 134, 141, 143, 167, 167, 170, 178, 188, 262, 289, 370, 418, 423, 501, 524, 545], "ζ = 1/2": [49, 60, 71, 73, 88, 96, 116, 121, 134, 142, 146, 162, 169, 172, 180, 189, 269, 302, 385, 397, 444, 484, 531, 540]}, "(ζ, ζ, 0)": {"ζ = 0": [0, 0, 0, 45, 52, 85, 89, 95, 107, 113, 140, 157, 157, 169, 179, 181, 188, 286, 356, 366, 475, 490, 543, 543], "ζ = 1/8*": [35, 40, 55, 64, 79, 83, 97, 98, 110, 123, 156, 157, 159, 171, 185, 198, 203, 273, 352, 364, 464, 508, 522, 558], "ζ = 1/4": [52, 62, 67, 78, 83, 96, 107, 109, 143, 147, 163, 164, 169, 174, 187, 210, 254, 285, 340, 358, 422, 460, 563, 584], "ζ = 3/8*": [54, 58, 59, 87, 90, 96, 126, 138, 163, 165, 169, 170, 173, 177, 196, 212, 299, 310, 317, 354, 379, 384, 602, 609], "ζ = 1/2": [50, 56, 56, 83, 93, 97, 149, 149, 155, 171, 171, 177, 179, 179, 199, 219, 293, 319, 319, 350, 354, 354, 613, 620]}, "(0, 0, ζ)": {"ζ = 0": [0, 0, 0, 45, 45, 85, 85, 95, 107, 107, 117, 157, 157, 179, 179, 187, 203, 286, 356, 366, 366, 543, 543, 594], "ζ = 1/8*": [-5, -5, 22, 45, 45, 85, 85, 95, 108, 108, 115, 156, 156, 179, 179, 187, 202, 286, 356, 366, 366, 543, 543, 594], "ζ = 1/4*": [-10, -10, 43, 45, 45, 86, 86, 95, 108, 109, 109, 155, 155, 179, 179, 189, 201, 286, 355, 367, 367, 543, 543, 594], "ζ = 3/8*": [-13, -13, 44, 44, 62, 86, 86, 96, 97, 111, 111, 154, 154, 179, 179, 190, 200, 286, 355, 367, 367, 543, 543, 594], "ζ = 1/2": [-14, -14, 44, 44, 73, 86, 86, 89, 96, 112, 112, 154, 154, 179, 179, 191, 199, 286, 355, 367, 367, 543, 543, 594]}}, "density_of_states": {"bin_width_cm-1": 40, "percent_of_modes": [1, 15, 16, 13, 20, 2, 4, 4, 4, 6, 3, 2, 2, 4, 3, 1], "percent_imaginary": "<0.1"}, "mean_frequency_cm-1": null, "zero_point_energy_meV_per_atom": null, "vibrational_entropy_J_per_K_mol_atoms": null, "isochoric_heat_capacity_J_per_K_mol_atoms": null}, "structure": {"cell": {"a": 3.777, "c": 8.738}, "sites": [["Y", "1a", 0, 0, 0], ["Cu", "2c", 0.5, 0, 0.3764], ["Sc", "1b", 0.5, 0.5, 0.7583], ["O", "2c", 0.5, 0, 0.8634], ["Se", "1a", 0, 0, 0.5595], ["Se", "1b", 0.5, 0.5, 0.1841]], "relaxed_in": "r²SCAN", "starting_structure": "a calculated one from the Open Quantum Materials Database"}, "ground_state": {"method": "r²SCAN", "program": "our DFT code", "energy_above_hull_meV_per_atom": 52, "magnetic_order": "none"}, "notes_on_the_results": {"notes": ["There are imaginary modes at 1 of the 8 wavevectors that were calculated. The lowest calculated mode is 14i cm⁻¹ at Z. It has 29% of its kinetic energy on Se, 23% on Cu, 22% on Y and 18% on Sc, and moves the atoms mostly perpendicular to c. Sc moves furthest. So the crystal would probably distort at 0 K, unless zero-point motion prevents it. Heat can make such a structure stable, which harmonic phonons can't show.", "The sums over the modes don't count as values, since they need every mode to be real. With every imaginary mode taken as a real one of the same size, the sums over the zone give a mean frequency of 219 cm⁻¹, a zero-point energy of 40.8 meV per atom, and at 298 K an entropy of 31.3 and a heat capacity of 22.1 J/(K·mol of atoms)."]}, "run_times": {"this_property": ["Our DFT code, r²SCAN single point, 13 runs (8 atoms, 256 k-points): 24 to 50 s each on 4 vCPUs (AMD EPYC), summing to 8.8 min.", "Our DFT code, r²SCAN single point, 44 runs: from 17 s (16 atoms, 128 k-points) to 44 s (32 atoms, 64 k-points) on 16 vCPUs (AMD EPYC), summing to 19 min.", "Our DFT code, r²SCAN DFPT permittivity and Born charges with their ground state (8 atoms, 147 k-points, further k-points of its own for the field's response): 90 s on 4 vCPUs (AMD EPYC).", "phonopy, phonon spectrum and thermal properties from given force constants (8 atoms): 2 s on 4 vCPUs (AMD EPYC).", "phonopy, phonon density of states from given force constants (8 atoms): 2 s on 4 vCPUs (AMD EPYC).", "phonopy, phonon dispersion from given force constants (8 atoms): 1 s on 4 vCPUs (AMD EPYC).", "Together these used 5.8 vCPU-hours."]}}